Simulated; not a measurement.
{"formula": "CaCo3P2", "space_group": "C2/m", "property": "orbital make-up of the electronic states", "method": {"name": "r²SCAN, with Löwdin's projections of the states", "program": "our DFT code", "known_error": "In our tests on 61 crystals, our DFT code and VASP agreed within 0.05 eV on a centre and 1 point on a share nine times in ten, but another choice of orbitals often changes a share by 10 to 60% of itself, and typically moves a centre by 0.1 eV, or by 0.3 for an early metal's d and 0.7 for a metal's p."}, "notes": ["Our DFT code projects the states on free atoms' orbitals, made orthogonal by Löwdin's method, and our own script averages over energy, so counts and shares are approximate.", "A shell's centre is the mean energy of the middle 80% of its filled states, over all its element's atoms, and its marks are the means around their 10% and 90% points. Its count includes its share of the bonds, so a formally empty shell has one too.", "Energies are from the Fermi level, and states are counted down to −12 eV, or −17 for P 3p. A shell may have gaps between its marks, so its centre is a mean and needn't be a level. Weight in a distant band can pull a mark far out, and the centre too.", "Densities of states are of both spins, and are converged to about 5%, except beside narrow peaks and in dips. Those at the Fermi level are averaged over about 0.1 eV, so beside a steep edge they take in its tail.", "The rest of the states lies in shells that aren't named, such as most elements' outer s, or in no orbital, as between the atoms. Most metals' empty p shells aren't projected on, so their neighbours' counts and shares take in part of that weight.", "The empty d shell of Ca is projected on for the shares, and not for the counts.", "The d shell of Ca is wide enough to take in part of the neighbours' states, so its weight at the Fermi level can be too high.", "The remaining notes are on the crystal's structure and ground state.", "r²SCAN puts the magnetic metals Cr, Fe and Co too low in energy beside many of their compounds, so one that has been made can seem unstable, most of all where that element is among its competing phases.", "r²SCAN can give a metal moments that are too large, or that the real one lacks, and can choose the wrong order."], "values": {"filled_shells": {"Co 3d": {"electrons_per_atom": 8.0, "centre_eV": -2.16, "lower_mark_eV": -4.7, "upper_mark_eV": -0.7}, "P 3p": {"electrons_per_atom": 4.0, "centre_eV": -4.85, "lower_mark_eV": -6.9, "upper_mark_eV": -1.8}}, "states_at_the_fermi_level_per_eV_per_atom": 0.34, "mean_states_per_eV_per_atom_in_ranges_from_the_fermi_level": {"−1.5 to 0 eV": 1.1, "−0.3 to 0 eV": 0.48, "0 to 0.3 eV": 0.38, "0 to 1.5 eV": 0.55}, "shares_at_the_fermi_level_percent": {"Co 3d": 63, "P 3p": 17, "Ca 3d": 9, "the rest": 12}, "states_at_the_fermi_level_per_eV_per_atom_of_its_element": {"Ca 3d": 0.18, "Co 3d": 0.43, "P 3p": 0.17}}, "structure": {"cell": {"a": 14.29, "b": 3.677, "c": 6.825, "beta": 114.44}, "sites": [["Ca", "4i", 0.1534, 0, 0.0628], ["Co", "4i", 0.0398, 0, 0.3722], ["Co", "4i", 0.3177, 0, 0.5668], ["Co", "4i", 0.4118, 0, 0.3448], ["P", "4i", 0.1866, 0, 0.6548], ["P", "4i", 0.4789, 0, 0.8116]], "relaxed_in": "r²SCAN", "starting_structure": "a calculated one from the Alexandria database"}, "ground_state": {"method": "r²SCAN", "program": "our DFT code", "energy_above_hull_meV_per_atom": 64, "magnetic_order": "ferromagnetic"}, "notes_on_the_results": {"notes": ["Within 1.5 eV of the Fermi level the density of states, per eV and atom and averaged over about 0.1 eV, is highest (1.53) at −1.35 eV. It stays above half of that from −2.93 to −0.33 eV, which reaches beyond those 1.5 eV. Within 1.5 eV of the Fermi level it is lowest (0.34) at the Fermi level.", "The remaining notes are on the crystal's structure and ground state.", "Another structure of this formula, one from Alexandria in space group C2/m too but with its atoms arranged differently, lies 17 meV per atom below the crystal."]}, "run_times": {"this_property": ["Our DFT code, r²SCAN single point with density of states, 2 runs (12 atoms, 600 k-points, 3,971-point k-mesh for the density of states, spin-polarised): 4.5 to 5.8 min each on 16 vCPUs (Intel Xeon).", "Of these, the runs added for the analysis of the shells (methods run: r²SCAN) used 93 vCPU-minutes.", "Of these, the runs added for the analysis of the Fermi level (methods run: r²SCAN) used 73 vCPU-minutes.", "A calculation may also rest on runs that weren't added for it."]}}